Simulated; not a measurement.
{"formula": "Cs2LiNd(BO3)2", "space_group": "Pbcm", "property": "refractive index and optical absorption", "method": {"name": "r²SCAN by independent particles, moved to HSE06's gap, without excitons, local fields, phonons or spin–orbit coupling", "program": "our DFT code"}, "notes": ["The 4f electrons of Nd are held in the core, so every transition from or to them is missing, and the real crystal can absorb light below these onsets.", "The onsets share the error of HSE06's gap. In our tests on 19 crystals other than halides to which it gave over 6 eV, HSE06 missed the measured gap, mostly an edge of absorption, by 0.65 eV on average, and was usually too narrow.", "The remaining notes are on the crystal's structure and ground state.", "Nd is calculated as trivalent, with its 4f electrons held in the core, so their moment and levels are left out. Its PAW file is pslibrary's, regenerated with an added f projector that was set by agreement with VASP.", "The gap in r²SCAN is usually too narrow, but the 4f levels that are left out, above all Pr's and Tb's, can really lie inside a wide gap, and make the real one narrower still."], "structure": {"cell": {"a": 7.223, "b": 9.976, "c": 10.338}, "sites": [["Cs", "8e", 0.2243, 0.0771, 0.0531], ["Li", "4d", 0.0519, 0.3381, 0.25], ["Nd", "4d", 0.3585, 0.7254, 0.25], ["B", "4c", 0.8084, 0.25, 0], ["B", "4d", 0.343, 0.4316, 0.25], ["O", "4c", 0.6158, 0.25, 0], ["O", "4d", 0.1892, 0.5134, 0.25], ["O", "4d", 0.3201, 0.294, 0.25], ["O", "4d", 0.4834, 0.9883, 0.25], ["O", "8e", 0.1018, 0.7118, 0.6112]], "relaxed_in": "r²SCAN", "starting_structure": "a measured one from the Crystallography Open Database"}, "values": {"refractive_index_at_long_wavelengths": 1.72, "electronic_permittivity": 2.96, "refractive_index_at_589_nm": 1.74, "refractive_index_at_589_nm_by_polarisation": {"along a": 1.75, "along b": 1.73, "along c": 1.73}, "birefringence_at_long_wavelengths": 0.017, "birefringence_at_589_nm": 0.017, "abbe_number": 55, "onset_of_direct_absorption_at_1_per_μm_eV": 6.82, "onset_above_band_gap_eV": 0.48, "onset_of_direct_absorption_at_10_per_μm_eV": 7.29, "direct_absorption_at_589_nm_per_μm": 0, "efficiency_of_an_ideal_solar_cell_0.5_μm_thick_by_direct_absorption_percent": 0.0}, "ground_state": {"method": "r²SCAN", "program": "our DFT code", "energy_above_hull_meV_per_atom": 0, "magnetic_order_without_4f_moments": "none"}, "notes_on_the_results": {"notes": ["Every transition is moved up by 1.00 eV, which makes the least direct gap 6.34 eV, as in HSE06. That is also its band gap.", "The transition across r²SCAN's least direct gap, at Γ, is weak: its Kane energy 2|p|²/m is 0.04 eV, as a mean over polarisations (0.00 along a, 0.00 along b and 0.13 along c). The first transition at that point whose mean Kane energy is 1 eV or more lies 0.80 eV higher.", "Direct absorption that is under 1 per μm, but can still matter in a thick piece, begins at the least direct gap of 6.34 eV.", "Some polarisation reaches 1 per μm at 6.65 eV, and at 6.87 eV all of them do, a spread of 0.22 eV. By axis, it is first reached at 6.80 eV along a, 6.87 eV along b and 6.65 eV along c.", "Up to 13 eV, the mean ε₂, smoothed, has a peak of 3.4 at 10.7 eV."], "on_the_method": {"known_error": "We have no test with 4f electrons held in the core, and in our tests on 54 other crystals with direct gaps over 1.2 eV, it missed the refractive index measured below the gap by 3% on average."}}, "run_times": {"this_property": ["Our DFT code, HSE06 single point with band energies (48 atoms, 12 k-points, bands at 6 k-points): 6.4 min on 32 vCPUs (AMD EPYC).", "Our DFT code, r²SCAN single point with independent-particle optics, 2 runs (48 atoms, 24 k-points): 27 s (1 k-point for the optics, 115 empty bands) and 12 min (174 empty bands) on 16 vCPUs (AMD EPYC).", "Together these used 6.8 vCPU-hours."]}}